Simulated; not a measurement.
{"formula": "Pt9InSb2", "space_group": "P4/mmm", "property": "Bader charges", "method": {"name": "r²SCAN, with Bader's analysis of the density", "program": "our DFT code", "known_error": "In our tests on over 100 crystals, our DFT code's and VASP's mean charges of an element differed by 0.01 e in the median, and by about 0.3 e at most, in perchlorates, where our DFT code's match a calculation with all the electrons."}, "notes": ["Sites are numbered by element in the order of the structure's list, and are given only where an element's atoms differ by 0.05 e or more.", "A Bader charge is not an oxidation state: in a salt it's usually smaller, and in an alloy it also counts how the atoms share the space.", "Our own script averages the atoms' charges, and gives any maximum of the density on a bond between two like atoms of a non-metal or metalloid to those atoms.", "Electrons between the atoms, as in an electride, count as an atom's unless the density has a maximum there.", "The values leave out spin–orbit coupling."], "values": {"mean_charges_e": {"Pt": -0.36, "In": 1.13, "Sb": 1.07}, "charges_of_unlike_sites_e": {"Pt1": -0.38, "Pt2": -0.32, "Pt3": -0.35, "Pt4": -0.39}, "mean_basin_volumes_Å3": {"Pt": 17.2, "In": 13.1, "Sb": 15.0}}, "structure": {"cell": {"a": 4.041, "c": 12.102}, "sites": [["Pt", "1a", 0, 0, 0], ["Pt", "2e", 0, 0.5, 0.5], ["Pt", "2g", 0, 0, 0.3365], ["Pt", "4i", 0, 0.5, 0.1671], ["In", "1c", 0.5, 0.5, 0], ["Sb", "2h", 0.5, 0.5, 0.3271]], "relaxed_in": "r²SCAN", "starting_structure": "a calculated one from the Alexandria database"}, "ground_state": {"method": "r²SCAN", "program": "our DFT code", "energy_above_hull_meV_per_atom": 73, "magnetic_order": "none"}, "run_times": {"this_property": ["Our DFT code, r²SCAN single point with Bader charges (12 atoms, 432 k-points): 45 s on 4 vCPUs (Intel Xeon)."]}}